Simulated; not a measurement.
{"formula": "La2AlN3", "space_group": "C2/c", "property": "shifts of the vibrations at Γ with pressure", "method": {"name": "harmonic modes at Γ, from force constants by perturbation theory in r²SCAN, in cells with 2% less and more volume, with the shape and atoms relaxed", "program": "The DFT code, with our own scripts for the modes and their slopes", "known_error": "In our tests on 14 insulators without moments, half of 62 measured slopes, all under 10 cm⁻¹ per GPa, were met within 0.4, and nine in ten within 1.1."}, "notes": ["A Grüneisen parameter is −d ln ν/d ln V, and a slope is that times the frequency over the bulk modulus, both at zero pressure and 0 K.", "In our tests, two codes' Grüneisen parameters differed by up to 0.15 for lines above 170 cm⁻¹, and mostly by up to 0.4 for those from 90 to 150, and none under 90 was compared. For a line near 90 cm⁻¹ that pressure softens fast, they were −5.9 and −4.4.", "Polar modes are taken at their transverse frequencies.", "The cell's angles change too, so the axes' changes needn't add up to the volume's.", "The remaining notes are on the crystal's structure and ground state.", "The gap in r²SCAN is typically 20 to 30% too narrow, by our tests."], "structure": {"cell": {"a": 5.668, "b": 10.857, "c": 11.972, "beta": 92.86}, "sites": [["La", "8f", 0.2434, 0.1053, 0.425], ["La", "8f", 0.2438, 0.206, 0.8502], ["Al", "8f", 0.2363, 0.4994, 0.3347], ["N", "4e", 0, 0.5855, 0.25], ["N", "4e", 0, 0.9995, 0.25], ["N", "8f", 0.178, 0.3285, 0.369], ["N", "8f", 0.2213, 0.0984, 0.0341]], "relaxed_in": "r²SCAN", "starting_structure": "a calculated one from the Alexandria database"}, "values": {"highest_mode_slope_cm-1_per_GPa": 7.3, "highest_mode_gruneisen_parameter": 1.09, "least_gruneisen_parameter_of_modes_from_50_cm-1": 0.51, "modes": [{"frequency_cm-1": 68, "symmetry": "Bg", "allowed_in": "Raman", "gruneisen_parameter": 2.4, "slope_cm-1_per_GPa": 1.3, "kinetic_energy_and_motion": "La 87%"}, {"frequency_cm-1": 75, "symmetry": "Bu", "allowed_in": "infrared", "gruneisen_parameter": 1.8, "slope_cm-1_per_GPa": 1.0, "kinetic_energy_and_motion": "La 94%"}, {"frequency_cm-1": 81, "symmetry": "Au", "allowed_in": "infrared", "gruneisen_parameter": 2.7, "slope_cm-1_per_GPa": 1.7, "kinetic_energy_and_motion": "La 96%"}, {"frequency_cm-1": 90, "symmetry": "Ag", "allowed_in": "Raman", "gruneisen_parameter": 3.7, "slope_cm-1_per_GPa": 2.5, "kinetic_energy_and_motion": "La 96%"}, {"frequency_cm-1": 92, "symmetry": "Ag", "allowed_in": "Raman", "gruneisen_parameter": 3.0, "slope_cm-1_per_GPa": 2.1, "kinetic_energy_and_motion": "La 92%"}, {"frequency_cm-1": 103, "symmetry": "Au", "allowed_in": "infrared", "gruneisen_parameter": 2.8, "slope_cm-1_per_GPa": 2.2, "kinetic_energy_and_motion": "La 98%"}, {"frequency_cm-1": 106, "symmetry": "Bg", "allowed_in": "Raman", "gruneisen_parameter": 1.9, "slope_cm-1_per_GPa": 1.6, "kinetic_energy_and_motion": "La 97%"}, {"frequency_cm-1": 107, "symmetry": "Bu", "allowed_in": "infrared", "gruneisen_parameter": 2.7, "slope_cm-1_per_GPa": 2.2, "kinetic_energy_and_motion": "La 85%"}, {"frequency_cm-1": 109, "symmetry": "Bg", "allowed_in": "Raman", "gruneisen_parameter": 2.5, "slope_cm-1_per_GPa": 2.1, "kinetic_energy_and_motion": "La 95%"}, {"frequency_cm-1": 113, "symmetry": "Ag", "allowed_in": "Raman", "gruneisen_parameter": 1.4, "slope_cm-1_per_GPa": 1.2, "kinetic_energy_and_motion": "La 87%"}, {"frequency_cm-1": 116, "symmetry": "Bu", "allowed_in": "infrared", "gruneisen_parameter": 2.7, "slope_cm-1_per_GPa": 2.4, "kinetic_energy_and_motion": "La 93%"}, {"frequency_cm-1": 130, "symmetry": "Bg", "allowed_in": "Raman", "gruneisen_parameter": 1.8, "slope_cm-1_per_GPa": 1.8, "kinetic_energy_and_motion": "La 99%"}, {"frequency_cm-1": 133, "symmetry": "Au", "allowed_in": "infrared", "gruneisen_parameter": 2.4, "slope_cm-1_per_GPa": 2.5, "kinetic_energy_and_motion": "La 92%"}, {"frequency_cm-1": 135, "symmetry": "Ag", "allowed_in": "Raman", "gruneisen_parameter": 1.9, "slope_cm-1_per_GPa": 2.0, "kinetic_energy_and_motion": "La 98%"}, {"frequency_cm-1": 145, "symmetry": "Au", "allowed_in": "infrared", "gruneisen_parameter": 1.9, "slope_cm-1_per_GPa": 2.2, "kinetic_energy_and_motion": "La 91%"}, {"frequency_cm-1": 146, "symmetry": "Bg", "allowed_in": "Raman", "gruneisen_parameter": 1.0, "slope_cm-1_per_GPa": 1.1, "kinetic_energy_and_motion": "La 97%"}, {"frequency_cm-1": 151, "symmetry": "Bu", "allowed_in": "infrared", "gruneisen_parameter": 1.6, "slope_cm-1_per_GPa": 1.8, "kinetic_energy_and_motion": "La 78%, N 18%"}, {"frequency_cm-1": 154, "symmetry": "Ag", "allowed_in": "Raman", "gruneisen_parameter": 2.0, "slope_cm-1_per_GPa": 2.4, "kinetic_energy_and_motion": "La 85%"}, {"frequency_cm-1": 155, "symmetry": "Au", "allowed_in": "infrared", "gruneisen_parameter": 1.4, "slope_cm-1_per_GPa": 1.7, "kinetic_energy_and_motion": "La 92%"}, {"frequency_cm-1": 163, "symmetry": "Bu", "allowed_in": "infrared", "gruneisen_parameter": 2.3, "slope_cm-1_per_GPa": 2.8, "kinetic_energy_and_motion": "N 44%, La 35%, Al 20%"}, {"frequency_cm-1": 167, "symmetry": "Bg", "allowed_in": "Raman", "gruneisen_parameter": 1.3, "slope_cm-1_per_GPa": 1.6, "kinetic_energy_and_motion": "La 91%"}, {"frequency_cm-1": 169, "symmetry": "Ag", "allowed_in": "Raman", "gruneisen_parameter": 1.5, "slope_cm-1_per_GPa": 1.9, "kinetic_energy_and_motion": "La 92%"}, {"frequency_cm-1": 189, "symmetry": "Bg", "allowed_in": "Raman", "gruneisen_parameter": 2.16, "slope_cm-1_per_GPa": 3.1, "kinetic_energy_and_motion": "N 54%, Al 38%"}, {"frequency_cm-1": 191, "symmetry": "Au", "allowed_in": "infrared", "gruneisen_parameter": 2.51, "slope_cm-1_per_GPa": 3.7, "kinetic_energy_and_motion": "N 59%, La 23%, Al 18%"}, {"frequency_cm-1": 199, "symmetry": "Bu", "allowed_in": "infrared", "gruneisen_parameter": 2.26, "slope_cm-1_per_GPa": 3.5, "kinetic_energy_and_motion": "N 62%, La 30%"}, {"frequency_cm-1": 205, "symmetry": "Ag", "allowed_in": "Raman", "gruneisen_parameter": 1.81, "slope_cm-1_per_GPa": 2.9, "kinetic_energy_and_motion": "N 61%, La 26%"}, {"frequency_cm-1": 224, "symmetry": "Bg", "allowed_in": "Raman", "gruneisen_parameter": 1.69, "slope_cm-1_per_GPa": 2.9, "kinetic_energy_and_motion": "N 85%"}, {"frequency_cm-1": 231, "symmetry": "Ag", "allowed_in": "Raman", "gruneisen_parameter": 1.82, "slope_cm-1_per_GPa": 3.2, "kinetic_energy_and_motion": "N 83%"}, {"frequency_cm-1": 236, "symmetry": "Au", "allowed_in": "infrared", "gruneisen_parameter": 1.23, "slope_cm-1_per_GPa": 2.2, "kinetic_energy_and_motion": "N 84%"}, {"frequency_cm-1": 243, "symmetry": "Bu", "allowed_in": "infrared", "gruneisen_parameter": 2.22, "slope_cm-1_per_GPa": 4.1, "kinetic_energy_and_motion": "N 76%"}, {"frequency_cm-1": 268, "symmetry": "Bu", "allowed_in": "infrared", "gruneisen_parameter": 1.71, "slope_cm-1_per_GPa": 3.5, "kinetic_energy_and_motion": "N 74%, Al 17%"}, {"frequency_cm-1": 273, "symmetry": "Bg", "allowed_in": "Raman", "gruneisen_parameter": 1.04, "slope_cm-1_per_GPa": 2.2, "kinetic_energy_and_motion": "N 77%, Al 21%"}, {"frequency_cm-1": 278, "symmetry": "Au", "allowed_in": "infrared", "gruneisen_parameter": 1.41, "slope_cm-1_per_GPa": 3.0, "kinetic_energy_and_motion": "N 93%"}, {"frequency_cm-1": 282, "symmetry": "Ag", "allowed_in": "Raman", "gruneisen_parameter": 1.28, "slope_cm-1_per_GPa": 2.8, "kinetic_energy_and_motion": "N 83%, Al 16%"}, {"frequency_cm-1": 295, "symmetry": "Bg", "allowed_in": "Raman", "gruneisen_parameter": 0.89, "slope_cm-1_per_GPa": 2.0, "kinetic_energy_and_motion": "N 68%, Al 28%"}, {"frequency_cm-1": 296, "symmetry": "Au", "allowed_in": "infrared", "gruneisen_parameter": 1.57, "slope_cm-1_per_GPa": 3.5, "kinetic_energy_and_motion": "N 91%"}, {"frequency_cm-1": 304, "symmetry": "Bu", "allowed_in": "infrared", "gruneisen_parameter": 0.54, "slope_cm-1_per_GPa": 1.2, "kinetic_energy_and_motion": "N 90%"}, {"frequency_cm-1": 322, "symmetry": "Bg", "allowed_in": "Raman", "gruneisen_parameter": 1.15, "slope_cm-1_per_GPa": 2.8, "kinetic_energy_and_motion": "N 62%, Al 35%"}, {"frequency_cm-1": 329, "symmetry": "Ag", "allowed_in": "Raman", "gruneisen_parameter": 1.04, "slope_cm-1_per_GPa": 2.6, "kinetic_energy_and_motion": "N 88%"}, {"frequency_cm-1": 354, "symmetry": "Bg", "allowed_in": "Raman", "gruneisen_parameter": 1.25, "slope_cm-1_per_GPa": 3.4, "kinetic_energy_and_motion": "N 83%, Al 16%"}, {"frequency_cm-1": 368, "symmetry": "Ag", "allowed_in": "Raman", "gruneisen_parameter": 1.1, "slope_cm-1_per_GPa": 3.1, "kinetic_energy_and_motion": "N 80%, Al 19%"}, {"frequency_cm-1": 376, "symmetry": "Au", "allowed_in": "infrared", "gruneisen_parameter": 0.84, "slope_cm-1_per_GPa": 2.4, "kinetic_energy_and_motion": "N 89%"}, {"frequency_cm-1": 388, "symmetry": "Bu", "allowed_in": "infrared", "gruneisen_parameter": 0.56, "slope_cm-1_per_GPa": 1.7, "kinetic_energy_and_motion": "N 65%, Al 35%"}, {"frequency_cm-1": 392, "symmetry": "Ag", "allowed_in": "Raman", "gruneisen_parameter": 1.09, "slope_cm-1_per_GPa": 3.3, "kinetic_energy_and_motion": "N 80%, Al 19%"}, {"frequency_cm-1": 400, "symmetry": "Bu", "allowed_in": "infrared", "gruneisen_parameter": 0.83, "slope_cm-1_per_GPa": 2.5, "kinetic_energy_and_motion": "N 74%, Al 26%"}, {"frequency_cm-1": 400, "symmetry": "Bg", "allowed_in": "Raman", "gruneisen_parameter": 0.51, "slope_cm-1_per_GPa": 1.6, "kinetic_energy_and_motion": "N 68%, Al 31%"}, {"frequency_cm-1": 420, "symmetry": "Au", "allowed_in": "infrared", "gruneisen_parameter": 0.91, "slope_cm-1_per_GPa": 2.9, "kinetic_energy_and_motion": "Al 62%, N 35%"}, {"frequency_cm-1": 432, "symmetry": "Bu", "allowed_in": "infrared", "gruneisen_parameter": 0.6, "slope_cm-1_per_GPa": 2.0, "kinetic_energy_and_motion": "N 50%, Al 49%"}, {"frequency_cm-1": 444, "symmetry": "Bg", "allowed_in": "Raman", "gruneisen_parameter": 0.82, "slope_cm-1_per_GPa": 2.8, "kinetic_energy_and_motion": "N 74%, Al 26%"}, {"frequency_cm-1": 446, "symmetry": "Au", "allowed_in": "infrared", "gruneisen_parameter": 0.8, "slope_cm-1_per_GPa": 2.7, "kinetic_energy_and_motion": "N 86%"}, {"frequency_cm-1": 474, "symmetry": "Bu", "allowed_in": "infrared", "gruneisen_parameter": 1.08, "slope_cm-1_per_GPa": 3.9, "kinetic_energy_and_motion": "N 68%, Al 32%"}, {"frequency_cm-1": 476, "symmetry": "Ag", "allowed_in": "Raman", "gruneisen_parameter": 0.63, "slope_cm-1_per_GPa": 2.3, "kinetic_energy_and_motion": "N 62%, Al 36%"}, {"frequency_cm-1": 500, "symmetry": "Au", "allowed_in": "infrared", "gruneisen_parameter": 0.79, "slope_cm-1_per_GPa": 3.0, "kinetic_energy_and_motion": "Al 66%, N 34%"}, {"frequency_cm-1": 504, "symmetry": "Ag", "allowed_in": "Raman", "gruneisen_parameter": 0.78, "slope_cm-1_per_GPa": 3.0, "kinetic_energy_and_motion": "Al 51%, N 47%"}, {"frequency_cm-1": 521, "symmetry": "Bg", "allowed_in": "Raman", "gruneisen_parameter": 1.21, "slope_cm-1_per_GPa": 4.8, "kinetic_energy_and_motion": "N 84%, Al 15%"}, {"frequency_cm-1": 536, "symmetry": "Au", "allowed_in": "infrared", "gruneisen_parameter": 1.03, "slope_cm-1_per_GPa": 4.2, "kinetic_energy_and_motion": "Al 71%, N 29%; stretches Al–N"}, {"frequency_cm-1": 537, "symmetry": "Ag", "allowed_in": "Raman", "gruneisen_parameter": 0.83, "slope_cm-1_per_GPa": 3.4, "kinetic_energy_and_motion": "Al 62%, N 37%; stretches Al–N"}, {"frequency_cm-1": 561, "symmetry": "Ag", "allowed_in": "Raman", "gruneisen_parameter": 1.54, "slope_cm-1_per_GPa": 6.6, "kinetic_energy_and_motion": "N 70%, Al 30%; stretches Al–N"}, {"frequency_cm-1": 563, "symmetry": "Bu", "allowed_in": "infrared", "gruneisen_parameter": 1.45, "slope_cm-1_per_GPa": 6.2, "kinetic_energy_and_motion": "N 84%, Al 16%; stretches Al–N"}, {"frequency_cm-1": 568, "symmetry": "Bg", "allowed_in": "Raman", "gruneisen_parameter": 1.24, "slope_cm-1_per_GPa": 5.4, "kinetic_energy_and_motion": "N 78%, Al 21%; stretches Al–N"}, {"frequency_cm-1": 569, "symmetry": "Au", "allowed_in": "infrared", "gruneisen_parameter": 1.4, "slope_cm-1_per_GPa": 6.1, "kinetic_energy_and_motion": "N 87%; stretches Al–N"}, {"frequency_cm-1": 593, "symmetry": "Bu", "allowed_in": "infrared", "gruneisen_parameter": 1.09, "slope_cm-1_per_GPa": 5.0, "kinetic_energy_and_motion": "N 77%, Al 23%; stretches Al–N"}, {"frequency_cm-1": 621, "symmetry": "Bg", "allowed_in": "Raman", "gruneisen_parameter": 0.97, "slope_cm-1_per_GPa": 4.6, "kinetic_energy_and_motion": "N 78%, Al 22%; stretches Al–N"}, {"frequency_cm-1": 621, "symmetry": "Ag", "allowed_in": "Raman", "gruneisen_parameter": 1.05, "slope_cm-1_per_GPa": 5.0, "kinetic_energy_and_motion": "N 74%, Al 25%; stretches Al–N"}, {"frequency_cm-1": 678, "symmetry": "Au", "allowed_in": "infrared", "gruneisen_parameter": 0.95, "slope_cm-1_per_GPa": 4.9, "kinetic_energy_and_motion": "N 76%, Al 22%; stretches Al–N"}, {"frequency_cm-1": 719, "symmetry": "Bu", "allowed_in": "infrared", "gruneisen_parameter": 0.75, "slope_cm-1_per_GPa": 4.1, "kinetic_energy_and_motion": "N 84%, Al 16%; stretches Al–N"}, {"frequency_cm-1": 722, "symmetry": "Bg", "allowed_in": "Raman", "gruneisen_parameter": 0.76, "slope_cm-1_per_GPa": 4.2, "kinetic_energy_and_motion": "N 81%, Al 19%; stretches Al–N"}, {"frequency_cm-1": 865, "symmetry": "Bu", "allowed_in": "infrared", "gruneisen_parameter": 1.11, "slope_cm-1_per_GPa": 7.3, "kinetic_energy_and_motion": "N 87%; stretches Al–N"}, {"frequency_cm-1": 874, "symmetry": "Bg", "allowed_in": "Raman", "gruneisen_parameter": 1.09, "slope_cm-1_per_GPa": 7.3, "kinetic_energy_and_motion": "N 86%; stretches Al–N"}], "bulk_modulus_GPa": 131, "percent_change_of_axes_for_1_percent_of_volume": {"a": 0.47, "b": 0.32, "c": 0.21}}, "ground_state": {"method": "r²SCAN", "program": "dft", "energy_above_hull_meV_per_atom": 0, "magnetic_order": "none"}, "notes_on_the_results": {"notes": ["A separate calculation of its harmonic spectrum, by frozen waves, found no imaginary mode at its own wavevectors."]}, "run_times": {"this_property": ["r²SCAN relaxation in a fixed cell, 7 runs (24 atoms, 120 k-points): from 26 s (3 steps) to 52 s (5 steps) on 16 vCPUs (AMD EPYC), summing to 4.3 min.", "r²SCAN DFPT Γ-point phonons with their ground state, 3 runs (24 atoms, 48 k-points): 31 to 36 s each on 16 vCPUs (AMD EPYC), summing to 1.7 min.", "Together these used 96 vCPU-minutes."]}}